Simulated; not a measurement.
{"formula": "Bi2ZnRhO6", "space_group": "R3", "property": "Bader charges", "method": {"name": "r²SCAN, with Bader's analysis of the density", "program": "our DFT code", "known_error": "In our tests on over 100 crystals, our DFT code's and VASP's mean charges of an element differed by 0.01 e in the median, and by about 0.3 e at most, in perchlorates, where our DFT code's match a calculation with all the electrons."}, "notes": ["A Bader charge is not an oxidation state: in a salt it's usually smaller, and in an alloy it also counts how the atoms share the space.", "Our own script averages the atoms' charges, and gives any maximum of the density on a bond between two like atoms of a non-metal or metalloid to those atoms.", "Electrons between the atoms, as in an electride, count as an atom's unless the density has a maximum there.", "The values leave out spin–orbit coupling.", "The remaining notes are on the crystal's structure and ground state.", "Without a U, r²SCAN can turn an insulating oxide or halide with moments into a metal.", "The magnetic orders were compared without spin–orbit coupling, which is strong on Rh, and can change which is lowest.", "r²SCAN can give a metal moments that are too large, or that the real one lacks, and can choose the wrong order."], "caution": "The crystal's structure or ground state is in some doubt; see the notes after the results.", "structure": {"cell": {"a": 5.618, "c": 13.812}, "sites": [["Bi", "3a", 0, 0, 0], ["Bi", "3a", 0, 0, 0.4934], ["Zn", "3a", 0, 0, 0.226], ["Rh", "3a", 0, 0, 0.7124], ["O", "9b", 0.0892, 0.3468, 0.7846], ["O", "9b", 0.0943, 0.7313, 0.2872]], "relaxed_in": "r²SCAN", "starting_structure": "a calculated one from the Alexandria database"}, "values": {"mean_charges_e": {"Bi": 1.98, "Zn": 1.38, "Rh": 1.51, "O": -1.14}, "mean_basin_volumes_Å3": {"Bi": 17.4, "Zn": 8.8, "Rh": 11.1, "O": 11.8}}, "ground_state": {"method": "r²SCAN", "program": "our DFT code", "energy_above_hull_meV_per_atom": 69, "magnetic_order": "ferromagnetic"}, "notes_on_the_results": {"notes": ["The remaining notes are on the crystal's structure and ground state.", "The Rh ions lie on a symmetry axis and, by a rough count from the net moment, may have their d level partly filled. Uniform strains that split it led to no clearly lower state, but no run started from a Jahn–Teller distortion that alternates from ion to ion. So r²SCAN could have missed a gap that needs such a distortion, or an order of the orbitals or charges.", "Spin–orbit coupling takes the ground state's density of states at the Fermi level from 0.23 to 0.32 per eV per atom."]}, "run_times": {"this_property": ["Our DFT code, r²SCAN single point with Bader charges (10 atoms, 1,024 k-points, spin-polarised): 43 s on 16 vCPUs (AMD EPYC)."]}}